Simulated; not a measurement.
{"material": "amorphous SiO₂/largely crystalline HfO₂ with an oxide layer of 75% Cs and 25% Mg", "family": "dipole layers between amorphous silica and largely crystalline hafnia", "design": {"dopant": "Cs", "codopant": "Mg", "share": 25}, "added_cations_1e14_per_cm2": {"Cs": 5.44, "Mg": 1.81}, "method": "Learned potentials made this structure. NEP89 quenched the two films, and PET-MAD relaxed them, and then, with every mass set to 25 u, melted the middle of the stack at 5000 K, held it at 3200 K for 4.5 ps, cooled it to 1400 K in 9 ps and then to 100 K, and relaxed it. r²SCAN at 500 eV (PAW, Γ point, dipole correction) then relaxed it for up to 12 steps, towards 0.12 eV/Å. Atoms tagged 0 stayed where the potentials put them, and those tagged 2 moved as one body. The undoped stacks' and crystalline oxides' values were calculated beforehand in the DFT code, with the same PAW files. A threshold shift is the vacuum step of a blank, which is the same stack with a layer of HfO₂, less this stack's.", "check_against_measurements": "This method missed its check: for six elements, differences between mean shifts were 0.32 V off, where 0.25 was allowed and predicting no change gives 0.44. That supports a large change's direction, and not its size. The other quantities are unchecked. No measured shift was compared for Cs.", "limits": "There is no silicon channel, gate metal or fixed charge, and the layer was put at the interface by hand. The potentials have no explicit long-range electrostatics. PET-MAD's energies favour large dipoles more than r²SCAN's do, so it probably exaggerates differences between layers. The slab's free faces can set its gap. The melt's height is fixed by an assumed volume for each oxide, which the added thickness mostly repeats.", "note": "This is one small glass. Its step scatters from glass to glass by 0.6 to 1.2 V, depending on the layer, so only the mean of many is a prediction. A state's shares are as the DFT code divides it among the atoms, and another division would give other shares.", "zero_of_the_shifts": "The blank only adds HfO₂ to HfO₂, which should shift nothing, yet its vacuum step lies 0.26 ± 0.05 V from that of the stack with no layer, for an unknown cause. So the zero of these shifts is unsure by about that much, and those from the blank were mostly more negative than the measured ones.", "threshold_shift_of_all_cells_V": {"mean": -1.752, "standard_error": 0.116, "cells": 122, "mean_from_the_stack_with_no_layer": -1.481}, "r2SCAN": {"vacuum_step_hafnia_less_silica_eV": 2.227, "slab_gap_eV": 2.032, "highest_filled_state_shares": {"O": 0.96, "Si": 0.0, "Hf": 0.04, "Mg": 0.0, "Cs": 0.0}, "lowest_empty_state_shares": {"O": 0.68, "Si": 0.27, "Hf": 0.0, "Mg": 0.03, "Cs": 0.02}, "threshold_shift_V": -4.067, "largest_force_left_eV_per_angstrom": 0.792, "dopants": {"Cs": {"effective_coordination_number": 5.18, "oxygen_bond_angstrom": 3.032, "share_of_its_oxygens_on_Si": 0.35, "share_of_its_oxygens_on_Hf": 0.73}, "Mg": {"effective_coordination_number": 3.74, "oxygen_bond_angstrom": 1.957, "share_of_its_oxygens_on_Si": 0.75, "share_of_its_oxygens_on_Hf": 0.25}}, "Si_O_Si_bridges": 46, "oxygens_on_one_Si": 5, "O_O_bonds": 0}, "structure_from_the_learned_potentials": {"cell_angstrom": [10.5, 10.5, 30.0], "elements": "O Si O Si O O Si Si O Si O Si O O O O Si O O O O Si Si O O O Si O O O O O Si O O O O Si O O O O Si O O Si Si Si O O O Si O O Si O O O O O O Si Si O O O O O Si Si Si Si O Hf O O Hf O O O Hf Hf O O O Hf O Hf O Hf O O Hf O O O O Hf O O O O O Hf Hf O O Hf Hf O O Hf Hf O Hf O O Hf O O O O O O O O Hf O Hf O Hf O O O O O O Hf O O O Hf Hf Hf Mg Cs Cs O O Cs O Cs O Mg Cs Cs O", "tags": "0011100001111100010101111001100101010111011010111111001101100000000000111122222221121211112122221211111121212222222221211112222111221212111121111111111111111", "positions_angstrom": [[10.264, 2.8, 5.45], [2.263, 7.018, 6.995], [2.254, 6.481, 13.604], [7.287, 10.471, 12.126], [3.356, 6.704, 11.098], [3.798, 2.827, 8.24], [10.419, 5.594, 7.49], [8.931, 3.667, 5.959], [3.517, 6.931, 5.992], [3.537, 6.516, 12.739], [4.385, 0.939, 10.068], [4.122, 2.53, 9.783], [7.875, 4.172, 11.596], [4.386, 8.747, 10.055], [2.628, 7.058, 8.575], [5.298, 7.05, 7.815], [6.586, 6.3, 8.408], [8.854, 10.269, 12.462], [7.691, 7.498, 8.473], [8.929, 6.353, 10.491], [1.378, 5.684, 6.811], [10.212, 0.785, 12.484], [5.017, 9.223, 13.992], [8.915, 2.472, 9.841], [0.43, 0.346, 11.047], [4.754, 1.205, 6.298], [3.985, 2.627, 6.635], [6.566, 9.788, 10.744], [0.561, 0.769, 13.792], [5.816, 10.239, 8.269], [1.142, 0.468, 6.08], [4.592, 7.764, 13.166], [9.658, 3.0, 8.52], [4.045, 10.35, 13.325], [2.437, 2.69, 6.087], [4.641, 2.486, 12.913], [10.167, 6.987, 8.267], [7.557, 5.713, 11.148], [5.321, 3.397, 10.521], [6.481, 9.47, 13.145], [7.506, 3.908, 5.173], [1.708, 8.605, 10.542], [5.26, 10.122, 9.772], [3.308, 9.922, 7.39], [9.571, 2.303, 12.301], [5.055, 7.336, 6.228], [0.557, 9.626, 9.994], [9.078, 7.481, 9.319], [6.42, 5.833, 9.952], [7.149, 1.565, 11.764], [9.594, 8.879, 9.934], [4.332, 3.622, 11.852], [1.452, 8.335, 6.486], [1.031, 9.946, 8.487], [2.996, 7.804, 9.981], [3.025, 3.141, 10.891], [5.306, 8.948, 6.004], [4.328, 5.038, 12.631], [7.074, 6.613, 12.335], [5.923, 6.235, 5.363], [10.247, 4.506, 8.672], [1.723, 9.815, 7.065], [6.281, 4.722, 5.934], [6.855, 5.044, 7.423], [4.933, 3.802, 6.006], [8.547, 2.899, 7.342], [9.44, 5.187, 6.269], [0.447, 2.175, 7.935], [0.943, 2.064, 6.366], [4.836, 10.209, 6.963], [4.34, 1.331, 14.053], [8.313, 2.636, 11.337], [4.535, 2.564, 20.066], [9.267, 10.459, 17.402], [0.487, 6.301, 24.764], [0.482, 8.743, 24.826], [9.236, 2.355, 24.403], [2.232, 6.35, 22.805], [3.982, 6.3, 24.762], [2.233, 1.103, 22.821], [2.232, 7.596, 24.394], [0.668, 2.56, 18.426], [7.878, 1.601, 16.636], [9.233, 9.075, 23.012], [9.299, 6.911, 19.403], [5.735, 2.355, 24.403], [4.055, 10.406, 21.128], [5.721, 0.924, 20.494], [9.324, 9.621, 19.266], [2.209, 5.393, 20.472], [5.73, 6.354, 22.804], [4.468, 4.801, 18.58], [0.486, 4.938, 23.287], [2.233, 3.821, 23.006], [7.484, 8.743, 24.827], [0.484, 3.5, 24.822], [0.246, 1.193, 16.862], [9.233, 7.599, 24.396], [9.09, 1.492, 18.841], [0.438, 10.002, 21.256], [4.104, 5.159, 21.18], [1.937, 9.41, 19.289], [5.562, 2.446, 17.374], [9.089, 5.182, 20.136], [3.984, 10.19, 23.303], [0.351, 5.001, 21.146], [9.236, 6.351, 22.808], [7.661, 2.858, 18.253], [7.485, 10.191, 23.306], [5.735, 3.826, 23.008], [7.485, 1.058, 24.78], [2.234, 2.353, 24.404], [0.484, 10.19, 23.304], [9.237, 3.821, 23.004], [7.487, 4.937, 23.285], [0.487, 1.056, 24.78], [3.982, 8.741, 24.824], [6.186, 0.419, 16.679], [3.985, 1.055, 24.779], [10.445, 8.703, 17.127], [7.03, 2.539, 20.116], [2.043, 3.861, 19.323], [5.774, 1.127, 14.755], [5.735, 9.079, 23.016], [7.487, 3.5, 24.818], [5.734, 1.107, 22.821], [5.733, 7.597, 24.394], [7.686, 9.611, 16.53], [9.361, 0.607, 20.679], [5.884, 0.101, 18.671], [3.983, 4.937, 23.287], [2.233, 9.076, 23.012], [7.368, 5.068, 21.168], [9.234, 1.102, 22.822], [1.743, 6.746, 19.19], [7.482, 6.303, 24.758], [9.569, 3.934, 18.554], [5.66, 4.277, 20.153], [7.125, 4.756, 18.659], [7.443, 10.468, 21.175], [3.983, 3.498, 24.82], [3.663, 3.005, 18.105], [0.372, 8.253, 19.003], [2.176, 0.441, 20.449], [1.412, 1.78, 15.48], [6.688, 3.817, 14.797], [0.719, 4.77, 11.74], [0.552, 1.816, 20.344], [5.109, 9.103, 15.554], [0.073, 8.322, 14.299], [1.975, 3.219, 16.89], [6.024, 7.842, 20.3], [2.542, 1.402, 18.716], [5.91, 7.973, 11.68], [7.797, 6.902, 16.886], [3.202, 6.741, 16.704], [3.205, 1.785, 15.002]]}, "structure_after_r2SCAN": {"cell_angstrom": [10.5, 10.5, 30.0], "elements": "O Si O Si O O Si Si O Si O Si O O O O Si O O O O Si Si O O O Si O O O O O Si O O O O Si O O O O Si O O Si Si Si O O O Si O O Si O O O O O O Si Si O O O O O Si Si Si Si O Hf O O Hf O O O Hf Hf O O O Hf O Hf O Hf O O Hf O O O O Hf O O O O O Hf Hf O O Hf Hf O O Hf Hf O Hf O O Hf O O O O O O O O Hf O Hf O Hf O O O O O O Hf O O O Hf Hf Hf Mg Cs Cs O O Cs O Cs O Mg Cs Cs O", "tags": "0011100001111100010101111001100101010111011010111111001101100000000000111122222221121211112122221211111121212222222221211112222111221212111121111111111111111", "positions_angstrom": [[10.264, 2.8, 5.45], [2.263, 7.018, 6.995], [2.514, 6.338, 13.775], [7.135, 10.536, 12.075], [3.232, 6.67, 11.107], [3.798, 2.827, 8.24], [10.419, 5.594, 7.49], [8.931, 3.667, 5.959], [3.517, 6.931, 5.992], [3.632, 6.55, 12.717], [4.348, 0.943, 10.037], [4.118, 2.537, 9.789], [7.94, 4.156, 11.561], [4.221, 8.785, 9.94], [2.628, 7.058, 8.575], [5.298, 7.05, 7.815], [6.586, 6.3, 8.408], [8.678, 10.158, 12.293], [7.691, 7.498, 8.473], [8.968, 6.352, 10.485], [1.378, 5.684, 6.811], [10.05, 0.593, 12.424], [4.72, 9.55, 13.942], [8.908, 2.435, 9.814], [0.372, 0.308, 11.016], [4.754, 1.205, 6.298], [3.985, 2.627, 6.635], [6.435, 9.746, 10.755], [0.298, 0.437, 13.769], [5.816, 10.239, 8.269], [1.142, 0.468, 6.08], [4.554, 7.891, 13.029], [9.658, 3.0, 8.52], [3.621, 10.361, 12.954], [2.437, 2.69, 6.087], [4.642, 2.543, 12.921], [10.167, 6.987, 8.267], [7.615, 5.698, 11.154], [5.359, 3.373, 10.476], [6.297, 9.692, 13.186], [7.506, 3.908, 5.173], [1.601, 8.541, 10.532], [5.167, 10.082, 9.754], [3.308, 9.922, 7.39], [9.498, 2.149, 12.28], [5.055, 7.336, 6.228], [0.51, 9.594, 9.975], [9.073, 7.47, 9.321], [6.476, 5.801, 9.945], [7.067, 1.603, 11.668], [9.534, 8.907, 9.854], [4.409, 3.672, 11.82], [1.452, 8.335, 6.486], [1.031, 9.946, 8.487], [2.922, 7.778, 10.005], [3.064, 3.197, 10.89], [5.306, 8.948, 6.004], [4.51, 5.113, 12.52], [7.193, 6.565, 12.386], [5.923, 6.235, 5.363], [10.247, 4.506, 8.672], [1.723, 9.815, 7.065], [6.281, 4.722, 5.934], [6.855, 5.044, 7.423], [4.933, 3.802, 6.006], [8.547, 2.899, 7.342], [9.44, 5.187, 6.269], [0.447, 2.175, 7.935], [0.943, 2.064, 6.366], [4.836, 10.209, 6.963], [3.81, 1.346, 13.736], [8.3, 2.615, 11.313], [3.951, 1.932, 20.099], [8.666, 9.819, 17.347], [-0.19, 5.536, 24.72], [-0.196, 7.978, 24.781], [8.559, 1.59, 24.358], [1.555, 5.586, 22.761], [3.305, 5.535, 24.718], [1.556, 0.338, 22.777], [1.555, 6.832, 24.35], [0.077, 1.9, 18.433], [7.163, 1.054, 16.642], [8.556, 8.31, 22.968], [8.676, 6.32, 19.511], [5.058, 1.59, 24.359], [3.388, 9.712, 21.058], [5.06, 0.246, 20.501], [8.522, 9.045, 19.226], [1.538, 4.788, 20.553], [5.053, 5.59, 22.76], [3.928, 4.197, 18.567], [-0.192, 4.173, 23.243], [1.556, 3.056, 22.962], [6.807, 7.978, 24.783], [-0.193, 2.735, 24.778], [-0.3, 0.567, 16.751], [8.556, 6.834, 24.351], [8.611, 0.901, 18.745], [-0.284, 9.249, 21.133], [3.438, 4.433, 21.14], [1.261, 8.922, 19.177], [4.64, 1.7, 17.228], [8.488, 4.55, 20.16], [3.306, 9.425, 23.259], [-0.305, 4.273, 21.135], [8.559, 5.586, 22.764], [7.205, 2.301, 18.235], [6.808, 9.426, 23.261], [5.058, 3.061, 22.964], [6.808, 0.293, 24.736], [1.557, 1.588, 24.359], [-0.194, 9.425, 23.26], [8.56, 3.056, 22.96], [6.81, 4.172, 23.24], [-0.19, 0.291, 24.736], [3.304, 7.976, 24.779], [5.498, -0.137, 16.706], [3.308, 0.29, 24.735], [9.825, 8.095, 17.278], [6.458, 1.832, 20.011], [1.354, 3.335, 19.274], [4.994, 0.683, 14.689], [5.058, 8.314, 22.972], [6.81, 2.735, 24.774], [5.057, 0.342, 22.777], [5.056, 6.832, 24.35], [7.052, 9.006, 16.541], [8.658, 0.018, 20.631], [5.165, -0.569, 18.64], [3.306, 4.172, 23.242], [1.555, 8.311, 22.968], [6.754, 4.345, 21.131], [8.557, 0.337, 22.778], [1.104, 6.302, 19.466], [6.805, 5.538, 24.714], [9.015, 3.355, 18.532], [5.055, 3.646, 20.162], [6.55, 4.157, 18.605], [6.779, 9.811, 21.137], [3.306, 2.733, 24.775], [3.004, 2.436, 18.211], [-0.329, 7.756, 19.255], [1.509, -0.166, 20.5], [0.956, 1.397, 15.449], [4.411, 4.255, 15.731], [0.864, 4.342, 12.728], [-0.1, 1.196, 20.4], [4.427, 8.98, 15.414], [0.949, 8.389, 14.947], [1.444, 2.571, 16.864], [5.971, 7.165, 20.348], [1.888, 0.834, 18.802], [6.133, 8.04, 12.0], [7.843, 6.161, 16.629], [3.315, 7.473, 17.89], [2.508, 1.969, 14.34]]}, "run_times": ["melt and quench of 2 cells with the learned potential PET-MAD, 64 runs (157 atoms): 2,923 to 5,324 s each on 4 vCPUs (AMD EPYC, Intel Xeon).", "r²SCAN relaxation, 126 runs (157 atoms): 111 to 1,093 s each on 16 vCPUs (AMD EPYC, Intel Xeon).", "HSE06 single point, 4 runs (157 atoms): 379 to 848 s each on 16 vCPUs (AMD EPYC, Intel Xeon)."]}